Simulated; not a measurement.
{"formula": "MgCdGa4S8", "space_group": "P-4", "property": "refractive index and optical absorption", "method": {"name": "r²SCAN by independent particles, moved to HSE06's gap, without excitons, local fields, phonons or spin–orbit coupling", "program": "dft", "known_error": "In our tests on 54 crystals with direct gaps over 1.2 eV, it missed the refractive index measured below the gap by 3% on average, while Abbe numbers were about a quarter too high, and absorption near the edge was often only half the measured."}, "notes": ["The onsets share the error of HSE06's gap. In our tests on 150 semiconductors to which it gave 1 to 4 eV, HSE06 missed the measured gap by 0.3 eV on average, and was up to about 1 eV too narrow in ionic ones.", "The remaining notes are on the crystal's structure and ground state.", "The gap in r²SCAN is typically 20 to 30% too narrow, by our tests."], "structure": {"cell": {"a": 5.563, "c": 10.202}, "sites": [["Mg", "1a", 0, 0, 0], ["Cd", "1d", 0.5, 0.5, 0.5], ["Ga", "1b", 0, 0, 0.5], ["Ga", "1c", 0.5, 0.5, 0], ["Ga", "2g", 0, 0.5, 0.2482], ["S", "4h", 0.2288, 0.2326, 0.3635], ["S", "4h", 0.2603, 0.7323, 0.1307]], "relaxed_in": "r²SCAN", "starting_structure": "a calculated one, made by putting other elements into a structure from the Materials Project or the Crystallography Open Database and relaxing it with the learned potential PET-OMat"}, "values": {"refractive_index_at_long_wavelengths": 2.26, "electronic_permittivity": 5.11, "refractive_index_at_589_nm": 2.36, "birefringence_at_long_wavelengths": 0.003, "birefringence_at_589_nm": 0.0, "abbe_number": 18, "onset_of_direct_absorption_at_1_per_μm_eV": 3.6, "onset_above_band_gap_eV": 0.05, "onset_of_direct_absorption_at_10_per_μm_eV": 4.35, "direct_absorption_at_589_nm_per_μm": 0, "efficiency_of_an_ideal_solar_cell_0.5_μm_thick_by_direct_absorption_percent": 0.9}, "ground_state": {"method": "r²SCAN", "program": "dft", "energy_above_hull_meV_per_atom": 4, "magnetic_order": "none"}, "notes_on_the_results": {"notes": ["Every transition is moved up by 0.57 eV, which makes the least direct gap 3.55 eV, as in HSE06. That is also its band gap.", "The transition across r²SCAN's least direct gap, at Γ, is allowed: its Kane energy 2|p|²/m is 3.24 eV, as a mean over polarisations (0.00 across c and 9.7 along c). Another strong transition lies only 0.06 eV higher, and isn't counted.", "The polarisations' onsets lie close together: their spread, from where one reaches 1 per μm to where all do, is 0.06 eV.", "Up to 11 eV, the mean ε₂, smoothed by 0.1 eV, has a peak of 9.1 at 7.0 eV."]}, "run_times": {"this_property": ["HSE06 single point (14 atoms, 32 k-points): 13 s on 16 vCPUs (AMD EPYC).", "r²SCAN single point with independent-particle optics (14 atoms, 75 k-points, 125 bands, k·p interpolation between the k-points): 46 s on 4 vCPUs (AMD EPYC).", "r²SCAN single point with independent-particle optics (14 atoms, 75 k-points, 1 k-point for the optics, 28 empty bands): 15 s on 4 vCPUs (AMD EPYC).", "Together these used 7.5 vCPU-minutes."]}}